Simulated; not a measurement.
{"formula": "ZnIn2SnP4", "space_group": "I-42m", "property": "point defect", "of": {"defect": "O on P's site"}, "method": {"name": "HSE06 supercell at one k-point, with the atoms held where r²SCAN left them after a search in PBEsol, and corrected for its size", "program": "VASP 6.6.1, with our DFT code for the band gap and the permittivities, our DFT code for the step to the valence-band top, and pydefect 0.10.1 for the correction", "known_error": "Twenty donors' levels were 0.13 eV from measured ones on average, but the eight deeper than 0.1 eV were 0.3 off and the worst 1.2. Any check of this hybrid's levels against measurement, here or in the notes, used r²SCAN's step from the supercell's highest filled level to the valence-band top. None was repeated with the hybrid's own step, which is used here. That step is calculated in our DFT code, and is taken to be the same in VASP."}, "notes": ["Only the nearest neighbours are listed, so longer bonds may be left out."], "structure": {"cell": {"a": 5.775, "c": 11.587}, "sites": [["Zn", "2a", 0, 0, 0], ["In", "4d", 0, 0.5, 0.25], ["Sn", "2b", 0, 0, 0.5], ["P", "8i", 0.2401, 0.2401, 0.1189]], "relaxed_in": "r²SCAN", "starting_structure": "a calculated one, made by putting other elements into a structure from the Materials Project or the Crystallography Open Database and relaxing it with the learned potential PET-OMat"}, "values": {"host_band_gap_eV": 1.46, "stable_charges": [1, -1], "transition_levels": [{"charges": "+1/-1", "above_valence_band_eV": 1.05, "below_conduction_band_eV": 0.41}]}, "ground_state": {"method": "r²SCAN", "program": "our DFT code", "energy_above_hull_meV_per_atom": 8, "magnetic_order": "none"}, "notes_on_the_results": {"notes": ["Charges from +1 to −3 were calculated, in a supercell of 48 atoms whose images lie 10.8 Å apart. There, at one mean-value k-point, away from Γ, VASP relaxed 20 defect structures with PBEsol, and then, with r²SCAN, the best at each charge that the defect held. A relaxation stops, often at its first step in the second functional, once it is predicted to gain under 4 meV more in the first or 8 meV in the second, and that gain is counted. One that runs out of steps may have up to 50 meV left. The size correction (after Kumagai and Oba) uses a static permittivity of 12.8.", "VASP then ran HSE06 on three of the defect's structures and on the perfect cell, with the atoms held. Those are the states that were stable in r²SCAN or might become so, and the hybrid hasn't tested any other charge. The valence-band top is the perfect cell's highest level, moved by HSE06's own step from its k-point to the true top, and the gap of 1.5 eV is HSE06's by our DFT code. These values leave out spin–orbit coupling, which narrows the ground state's gap by 0.03 eV. The step from the perfect cell's highest filled level to the valence-band top is 0.49 eV, by two HSE06 runs in our DFT code on r²SCAN's structures: the perfect supercell at its one k-point, and the crystal's own cell on a k-mesh. Having only one k-point shifts that level, usually downwards through the exact exchange, and counting the step from it cancels that error.", "As the Fermi level rises through the gap, the defect's charge goes from +1 to −1. (+1/−1) lies 1.05 eV above the valence-band top and 0.41 eV below the conduction-band bottom. It takes more than one electron at once (negative U), and there the charge 0 lies 0.26 eV higher.", "Counting from the valence-band top, the study from r²SCAN's energies, in the same gap, has (+1/−1) at 0.99 eV.", "At a charge of +1, it has 1 Sn at 2.10 Å and 2 In at 2.24 Å, where P had 1 Zn at 2.40 Å, 1 Sn at 2.53 Å and 2 In at 2.55 Å (of which 1 Zn is now 3.55 Å away), and lies 0.7 Å off the site. At a charge of −1, it has 1 Zn at 2.02 Å and 2 In at 2.15 Å, where P had 1 Zn at 2.40 Å, 1 Sn at 2.53 Å and 2 In at 2.55 Å (of which 1 Sn is now 3.06 Å away), and lies 0.8 Å off the site.", "The remaining notes are on the crystal's structure and ground state.", "At its size, the gap in r²SCAN is typically 20 to 40% too narrow, by our tests, and can be under half the real one."]}, "run_times": {"this_property": ["Our DFT code, r²SCAN single point (8 atoms, 75 k-points): 7 s on 4 vCPUs (AMD EPYC).", "Our DFT code, HSE06 single point with band energies (8 atoms, 75 k-points, bands at 3 k-points): 55 s on 16 vCPUs (AMD EPYC).", "Our DFT code, r²SCAN single point with band energies (8 atoms, 5×5×5 k-mesh, bands at 4 k-points): 8 s on 4 vCPUs (AMD EPYC).", "Our DFT code, r²SCAN DFPT Γ-point phonons, permittivity and Born charges with their ground state (8 atoms, 147 k-points, 8×8×8 k-mesh for the density and further k-points of its own for the field's response): 92 s on 16 vCPUs (AMD EPYC).", "pydefect, finite-size charge corrections, 22 runs: 2 to 3 s each on 4 vCPUs (AMD EPYC), summing to 58 s.", "Our DFT code, HSE06 single point of the perfect supercell for the step to the valence-band top (48 atoms, 1 k-point): 9 s on 16 vCPUs (Intel Xeon).", "Our DFT code, HSE06 single point with band edges for the step to the valence-band top (8 atoms, 125 k-points): 26 s on 16 vCPUs (Intel Xeon).", "Its runs, timed or not, include those on the perfect crystal, and the semilocal search for the defect's structures."]}}